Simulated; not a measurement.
{"formula": "VN", "space_group": "Fm-3m", "property": "sound speeds, the Debye temperature, and rough estimates of the thermal conductivity", "method": {"name": "Christoffel's equation for sound, starting from the crystal as relaxed in PBE+D3", "program": "dft", "run_in": "PBE+D3", "by_quantity": ["Debye temperature, longitudinal speed of sound, transverse speed of sound: PBE+D3, from the elastic constants"], "in_general": "The elastic constants, from strained cells in the ground state's own method, give the speeds and the Debye temperature. Cahill's model gives the conductivity of a glass, and Slack's formula a rough one for the crystal, with no scattering calculated and the anharmonicity guessed from Poisson's ratio. In our test on 51 measured crystals, with r²SCAN's elastic constants, Slack's was typically off by a factor of 2.6, either way. The ground state's own program gives the stresses. Our own scripts fit the elastic constants to them, and apply the published formulas."}, "values": {"longitudinal_sound_speed_of_a_polycrystal_in_km/s": 9.4, "shear_sound_speed_of_a_polycrystal_in_km/s": 5.15, "Debye_mean_of_the_sound_speeds_in_km/s": 5.68, "highest_sound_speed_in_any_direction_in_km/s": 10.31, "lowest_sound_speed_in_any_direction_in_km/s": 4.48, "acoustic_impedance_of_a_polycrystal_in_MRayl": 59.8, "Debye_temperature_from_the_elastic_constants_in_K": 829, "least_lattice_thermal_conductivity_at_300_K_by_Cahill's_model_in_W/(m_K)": 1.71, "lattice_thermal_conductivity_at_300_K_by_Slack's_formula_in_W/(m_K)": null}, "structure": {"cell": {"a": 4.078}, "sites": [["V", "4a", 0, 0, 0], ["N", "4b", 0.5, 0.5, 0.5]], "relaxed_in": "PBE+D3", "starting_structure": "a measured one from the Crystallography Open Database"}, "notes_on_the_results": {"notes": ["Sound, from the elastic constants by the DFT code's PBE+D3: in a polycrystal 9.40 km/s lengthwise and 5.15 in shear, from a bulk modulus of 338 GPa, a shear modulus of 169 GPa and a density of 6.36 g/cm³. Its acoustic impedance is 59.8 MRayl.", "The three waves' speeds in km/s are 10.31, 4.48 and 4.48 along a. Over all directions they range from 4.48 to 10.31.", "Debye temperature: 829 K, from a mean speed of 5.68 km/s, which is over the single crystal's directions and weights the slowest waves most.", "Cahill's model gives 1.71 W/(m K) at 300 K for the conductivity that its lattice would have as a glass, which is roughly the least that it could have.", "In PBE+D3 it is a metal, whose electrons carry and scatter heat, so Slack's estimate is left out."]}, "run_times": {"this_calculation": ["PBE+D3 relaxation in a fixed cell for the elastic constants, 2 runs (2 atoms, 28×28×28 k-mesh, 1 step): 5 to 9 s each on 16 vCPUs (Intel Xeon)."]}}